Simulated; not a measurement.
{"formula": "Y3Au7Ge4", "space_group": "C2/m", "property": "relaxed structure and formation energy", "method": {"name": "r²SCAN", "program": "our DFT code", "known_error": "On alloys and other crystals with few anions or none in our tests, it missed measured formation enthalpies by 0.05 eV per atom and volumes by 1.5% on average. Its competing phases and elements may have used any of our builds. Put on one zero, their energies agreed within 0.13 meV per atom in nine of ten, but about one magnetic run in fifty ended in another state."}, "notes": ["The values with spin–orbit coupling rest on a further run, with no atom moved. All the others leave it out. In our tests on six compounds, our DFT code and VASP differed by 0.01 eV per atom on average in the coupling's effect on the formation energy.", "The hull is built from a list of measured and predicted phases of these elements, in the same method. Most of those were relaxed by a learned potential and then loosely by DFT, which in a few left the potential's cell as it was.", "In our tests the cohesive energies of 22 transition metals missed by 0.4 eV per atom on average, and a compound carries its elements' errors in proportion.", "The states at the Fermi level are averaged over about 0.1 eV.", "A label such as Y1 counts that element's sites, in the structure's order.", "The formation energy is relative to hcp Y (ferromagnetic in r²SCAN, unlike the real metal; the moments lower that metal by about 40 meV per Y atom), fcc Au and diamond Ge.", "Our list of phases has no other structure of this formula, so none was compared."], "structure": {"cell": {"a": 16.07, "b": 4.339, "c": 9.74, "beta": 126.42}, "sites": [["Y", "2a", 0, 0, 0], ["Y", "4i", 0.3103, 0, 0.3116], ["Au", "2c", 0, 0, 0.5], ["Au", "4i", 0.1482, 0, 0.4111], ["Au", "4i", 0.3293, 0, 0.9668], ["Au", "4i", 0.4943, 0, 0.6926], ["Ge", "4i", 0.1286, 0, 0.8473], ["Ge", "4i", 0.3345, 0, 0.714]], "relaxed_in": "r²SCAN", "before_relaxation": {"source": "a calculated one from the Alexandria database", "space_group": "C2/m", "cell": {"a": 16.151, "b": 4.411, "c": 9.776, "beta": 126.31}, "sites": [["Y", "2a", 0, 0, 0], ["Y", "4i", 0.3093, 0, 0.3097], ["Au", "2c", 0, 0, 0.5], ["Au", "4i", 0.1511, 0, 0.4141], ["Au", "4i", 0.3268, 0, 0.9683], ["Au", "4i", 0.4934, 0, 0.6906], ["Ge", "4i", 0.1262, 0, 0.8465], ["Ge", "4i", 0.3372, 0, 0.719]]}}, "values": {"formation_energy_eV_per_atom": -0.598, "energy_above_hull_meV_per_atom": 33, "cohesive_energy_eV_per_atom": 4.3, "band_gap_eV": 0.0, "states_at_fermi_level_per_eV_per_atom": 0.25, "unenhanced_sommerfeld_coefficient_mJ_per_K2_per_mol_of_atoms": 0.59, "density_g_per_cm3": 11.76, "volume_Å3_per_atom": 19.52, "magnetic_order": "none", "formation_energy_with_spin_orbit_eV_per_atom": -0.617, "band_gap_with_spin_orbit_eV": 0.0, "states_at_fermi_level_with_spin_orbit_per_eV_per_atom": 0.25, "dimensions_of_bonding": 3, "is_polar": false, "nearest_neighbours_Å": {"Au–Ge": 2.51, "Y–Au": 3.08, "Y–Ge": 3.08}, "neighbours": {"Y1": "6 Ge (2 at 3.18 and 4 at 3.28 Å) and 10 Au (2 at 3.22, 4 at 3.36 and 4 at 3.65 Å)", "Y2": "10 Au at 3.08 to 3.55 Å and 6 Ge (4 at 3.08 to 3.14 and 2 at 3.65 to 3.70 Å)", "Au1": "2 Ge at 2.72 Å, 6 Au (4 at 2.90 and 2 at 2.98 Å) and 4 Y at 3.27 Å", "Au2": "3 Ge (2 at 2.58 and 1 at 2.68 Å), 3 Au (2 at 2.87 and 1 at 2.98 Å) and 4 Y (2 at 3.21, 1 at 3.22 and 1 at 3.28 Å)", "Au3": "4 Ge (1 at 2.51, 2 at 2.64 and 1 at 2.70 Å), 1 Au at 2.81 Å and 5 Y (2 at 3.14, 2 at 3.36 and 1 at 3.55 Å)", "Au4": "3 Ge (1 at 2.70 and 2 at 2.79 Å), 5 Au (1 at 2.81, 2 at 2.87 and 2 at 2.90 Å) and 4 Y (1 at 3.08, 1 at 3.16 and 2 at 3.65 Å)", "Ge1": "6 Au at 2.64 to 2.79 Å and 4 Y (2 at 3.14, 1 at 3.18 and 1 at 3.65 Å) [1 more Au at 3.58 Å]", "Ge2": "5 Au at 2.51 to 2.70 Å and 4 Y (2 at 3.08 and 2 at 3.28 Å) [1 more Y at 3.70 Å]"}, "shortest_distances_of_other_pairs_Å": {"Ge–Ge": 3.87}, "lowest_mixture_of_other_formulas": [{"formula": "YAu2Ge", "space_group": "Pnma", "share_of_atoms": 0.571, "formation_energy_eV_per_atom": -0.725, "structure_is_by_analogy": true}, {"formula": "YAu3", "space_group": "Pmmn", "share_of_atoms": 0.286, "formation_energy_eV_per_atom": -0.759, "structure_is_from": "the Materials Project"}, {"formula": "Ge", "share_of_atoms": 0.143}], "energy_above_that_mixture_meV_per_atom": 33}, "notes_on_the_results": {"notes": ["DFT reaches this structure both by itself and after a learned potential has taken the relaxation's first steps. No distortion of lower symmetry was looked for, except any that an order of spins or orbitals brings, so the crystal may be unstable against one.", "No lower state came from starting with parallel spins.", "Its electrons could fill whole bands, but these overlap the next by at least 1.33 eV."]}, "run_times": {"relaxation_and_ground_state": ["The learned potential PET-MAD, first guess at the structure, which DFT may not use (14 atoms): 14 s on 4 vCPUs (AMD EPYC).", "Our DFT code, r²SCAN single point, 3 runs (14 atoms): from 17 s (40 k-points, spin-polarised) to 20 s (135 k-points, light settings) on 4 vCPUs (Intel Xeon), summing to 54 s.", "Our DFT code, r²SCAN single point, 3 runs (14 atoms): from 8 s to 13 s (both of those: 135 k-points, spin-polarised, light settings) on 16 vCPUs (AMD EPYC), summing to 30 s.", "Our DFT code, r²SCAN relaxation, 2 runs (14 atoms): 8 s (48 k-points, 4 steps) and 27 s (135 k-points, 8 steps) on 16 vCPUs (AMD EPYC).", "Our DFT code, r²SCAN single point with band energies (14 atoms, 160 k-points, bands at 214 k-points): 24 s on 16 vCPUs (AMD EPYC).", "Our DFT code, r²SCAN single point with density of states (14 atoms, 81 k-points, 648-point k-mesh for the density of states): 16 s on 16 vCPUs (AMD EPYC).", "Our DFT code, r²SCAN+SOC single point with density of states (14 atoms, 81 k-points, 648-point k-mesh for the density of states): 54 s on 16 vCPUs (AMD EPYC).", "Together these used 47 vCPU-minutes."]}}